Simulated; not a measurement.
{"formula": "CdZn4S5", "space_group": "P3m1", "property": "point defect", "of": {"defect": "N on S's site", "site": ["S", "1b", "1/3", "2/3", 0.3854]}, "method": {"name": "r²SCAN supercell at one k-point, searched from several starting structures in PBEsol, corrected for its size, and set against HSE06's band edges", "program": "VASP 6.6.1, with our DFT code for the band edges and the permittivity, and pydefect 0.10.1 for the correction", "known_error": "Twenty-four acceptors' levels were 0.26 eV from measured ones on average, and mostly too deep; formation energies were 0.5 eV off for Schottky and Frenkel pairs, nearly all in halides, and a like calculation of neutral oxygen vacancies was 0.8 eV off."}, "notes": ["N₂ is taken as no richer than at 1000 K and 1 bar, and all else is at 0 K.", "The remaining notes are on the crystal's structure and ground state.", "The gap in r²SCAN is typically 20 to 30% too narrow, by our tests."], "caution": "Some of these results are doubtful; see the notes after them.", "structure": {"cell": {"a": 3.864, "c": 31.972}, "sites": [["Cd", "1a", 0, 0, 0], ["Cd", "1a", 0, 0, 0.2094], ["Zn", "1a", 0, 0, 0.4092], ["Zn", "1a", 0, 0, 0.6029], ["Zn", "1a", 0, 0, 0.7966], ["Zn", "1b", "1/3", "2/3", 0.1027], ["Zn", "1b", "1/3", "2/3", 0.3123], ["Zn", "1b", "1/3", "2/3", 0.506], ["Zn", "1b", "1/3", "2/3", 0.6998], ["Zn", "1b", "1/3", "2/3", 0.8932], ["S", "1a", 0, 0, 0.0791], ["S", "1a", 0, 0, 0.2885], ["S", "1a", 0, 0, 0.4822], ["S", "1a", 0, 0, 0.676], ["S", "1a", 0, 0, 0.8697], ["S", "1b", "1/3", "2/3", 0.1754], ["S", "1b", "1/3", "2/3", 0.3854], ["S", "1b", "1/3", "2/3", 0.5791], ["S", "1b", "1/3", "2/3", 0.7728], ["S", "1b", "1/3", "2/3", 0.9659]], "relaxed_in": "r²SCAN", "starting_structure": "a calculated one from the Materials Project"}, "values": {"host_band_gap_eV": 2.56, "stable_charges": [0, -1], "transition_levels": [{"charges": "0/-1", "above_valence_band_eV": 0.23, "below_conduction_band_eV": 2.33, "kind": "shallow acceptor"}], "formation_energy_with_fermi_level_at_valence_band_top_eV": {"0": 2.91, "-1": 3.14}, "formation_energy_with_fermi_level_in_mid_gap_eV": 1.86, "growth_for_these_energies": {"favours_the_defect": "most", "chemical_potentials_from_elements_at_0_K_eV": {"N": -1.03, "S": -1.62}, "in_equilibrium_with": ["the phases into which the crystal would decompose, in its place", "elemental Cd", "N₂ gas at 1000 K and 1 bar", "solid CdS from the Materials Project"]}}, "ground_state": {"method": "r²SCAN", "program": "our DFT code", "energy_above_hull_meV_per_atom": 23, "magnetic_order": "none"}, "notes_on_the_results": {"notes": ["Charges from +1 to −1 were calculated, in a supercell of 180 atoms whose images lie 11.6 Å apart. There, at one mean-value k-point, away from Γ, VASP relaxed twelve defect structures with PBEsol, and then, with r²SCAN, the best at each charge that the defect held. A relaxation stops, often at its first step in the second functional, once it is predicted to gain under 4 meV more in the first or 8 meV in the second, and that gain is counted. One that runs out of steps may have up to 50 meV left. The size correction (after Kumagai and Oba) uses a static permittivity of 8.5 to 8.8 by axis. Of three sites it is on the one that is lowest at a charge of −1, by 0.09 and 0.23 eV in PBEsol. Its other charges were started only there, and on another site its levels may differ. Of the ten sites that S has, only three were calculated.", "Aligned by the mean electrostatic potential, HSE06's valence-band top lies 0.41 eV below r²SCAN's, and its conduction-band bottom 0.20 eV above r²SCAN's, whose gap is 1.96 eV with the supercell's settings. Unless it is said below, a deep level stays put while those edges move, so its depth changes by that edge's shift.", "The level (0/−1) is shallow: no deeper state of its hole was found by a search that began in PBEsol, and a hydrogen-like model with a calculated band mass of 1.3 free-electron masses binds it by roughly 0.23 eV.", "At a charge of −1, it has 4 Zn at 1.97 Å, where S had 4 Zn at 2.35 Å.", "These energies put the crystal 23 meV per atom above its competing phases of other formulas, which is within the functional's error, so it is taken as level with them, which narrows the chemical potentials' range or fixes them.", "With the Fermi level at the valence-band top, the formation energy is 4.13 eV at a charge of +1. By these runs that charge is never stable, and in a larger cell the defect may not keep it.", "Only the nearest neighbours are listed, so longer bonds may be left out. HSE06 often makes so wide a gap too narrow, by a few tenths of an eV or, in the widest, by over 2 eV, so levels may lie further from one edge or both than is given, and one just inside the true gap may be missed. The edges' error also passes into the formation energies of charged states, and of those with a shallow or localised carrier."]}, "run_times": {"this_property": ["Our DFT code, r²SCAN single point (20 atoms, 36 k-points): 11 s on 4 vCPUs (Intel Xeon 6975P-C).", "Our DFT code, HSE06 single point (20 atoms, 36 k-points): 73 s on 16 vCPUs (AMD EPYC).", "Our DFT code, r²SCAN single point with band energies (20 atoms, 64 k-points, bands at 4 k-points): 19 s on 4 vCPUs (AMD EPYC).", "Our DFT code, r²SCAN DFPT Γ-point phonons, permittivity and Born charges with their ground state (20 atoms, 49 k-points, further k-points of its own for the field's response): 2.2 min on 16 vCPUs (AMD EPYC).", "pydefect, finite-size charge corrections, 17 runs: 2 to 7 s each on 4 vCPUs, summing to 67 s.", "Its runs, timed or not, include those on the perfect crystal, and any on an element, but not those behind its hull of competing phases."]}}